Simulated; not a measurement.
{"series": "The residual resistivity of amorphous Ti–C–N with Ti:C about 3:2", "what_changes": "the share of N", "about": "These values are gathered from the members' own records, and the series may have further members that aren't given here. A pair of members is compared in the methods that have both. The methods disagree on it if two put it in opposite orders, each by more than any stated margin, and it's otherwise too close to tell if one is within that margin. Signs are counted likewise. A percentage is null where the mean size is within the margin. Agreement between methods doesn't show that they're right.", "quantities": [{"quantity": "the residual resistivity, in µΩ·cm", "methods_and_checks": ["The Kubo–Greenwood formula on plane-wave DFT in VASP, with our own extrapolation from an added scattering rate η to none, in three glasses of about 140 atoms that a learned potential quenched, with their atoms at rest after relaxations by a learned potential and then PBEsol. The cells' scatter leaves a value unsure by several per cent or more, in all the methods alike, so close members' order is unsure. We haven't tested the size of the glass's cell, or the speed of its quench. This method missed its lab check on glasses. r²SCAN (or PBEsol, for one with moments) was off by a factor of 1.5 on average, where our limit for passing is 1.35, against the measured resistivities of 14 amorphous alloys of transition metals with Si, Al or N. It was too low for 12 of them, and sevenfold too low for the richest in Si. It also put two of Ti with Si in the wrong order, among three pairs that differ only in composition. All were of two elements, only one had N, and none had Cu, Ru, Rh, Ir, B, C, O or two transition metals."], "members": [{"member": "10.0 at.% N", "note": "Up to 20 of a cell's light atoms ended within 1.6 Å of another, and so are bonded to each other. A glass began to crystallise in its first quench, and was cooled again faster.", "r²SCAN": 246.0, "PBEsol": 234.0, "LDA": 233.0}, {"member": "25.0 at.% N", "note": "Above about 300 µΩ·cm, localisation and the functionals' too small gaps matter, so the true value may be far higher. Up to 40 of a cell's light atoms ended within 1.6 Å of another, and so are bonded to each other.", "r²SCAN": 308.0, "PBEsol": 285.0, "LDA": 283.0}], "agreement": {"margin": 10.0, "all methods": {"on_each_member's_sign": {"agree": 2, "disagree": 0}, "on_each_pair's_order": {"agree": 1, "disagree": 0}}, "PBEsol against r²SCAN": {"on_each_member's_sign": {"agree": 2, "disagree": 0}, "on_each_pair's_order": {"agree": 1, "disagree": 0}, "mean_difference": -17.5, "mean_absolute_difference_as_percent_of_the_mean_size": 6.3, "mean_absolute_difference_in_changes_between_members_as_percent_of_their_mean_size": 17.7}, "LDA against r²SCAN": {"on_each_member's_sign": {"agree": 2, "disagree": 0}, "on_each_pair's_order": {"agree": 1, "disagree": 0}, "mean_difference": -19.0, "mean_absolute_difference_as_percent_of_the_mean_size": 6.9, "mean_absolute_difference_in_changes_between_members_as_percent_of_their_mean_size": 19.4}}}]}